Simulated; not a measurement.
{"formula": "AgSbSe2", "space_group": "C2/c", "property": "refractive index and optical absorption", "method": {"name": "r²SCAN+rVV10 by independent particles, moved to HSE06's gap, without excitons, local fields, phonons or spin–orbit coupling", "program": "dft", "known_error": "In our tests on 54 crystals with direct gaps over 1.2 eV, it missed the refractive index measured below the gap by 3% on average, while Abbe numbers were about a quarter too high, and absorption near the edge was often only half the measured."}, "notes": ["If p, d or f levels of Sb form a band edge, spin–orbit coupling mixes them, which can brighten a weak or forbidden transition, though not one that parity forbids, and can shrink the spread between polarisations.", "The onsets share the error of HSE06's gap. In our tests on 80 compounds of Cu or Ag, HSE06 missed the measured gap by 0.35 eV on average, and was usually too narrow.", "Coordinates of k are in the reciprocal axes of the conventional cell.", "The remaining notes are on the crystal's structure and ground state.", "r²SCAN+rVV10 puts Cu's and Ag's filled d levels too high, so such a compound's gap is typically 0.6 to 1.1 eV too narrow, and can close."], "caution": "Some of these results are doubtful; see the notes after them.", "structure": {"cell": {"a": 13.331, "b": 4.441, "c": 13.804, "beta": 97.76}, "sites": [["Ag", "4a", 0, 0, 0], ["Ag", "4e", 0, 0.5066, 0.25], ["Sb", "8f", 0.2424, 0, 0.3728], ["Se", "8f", 0.1061, 0.38, 0.9231], ["Se", "8f", 0.1373, 0.0937, 0.1948]], "relaxed_in": "r²SCAN+rVV10", "starting_structure": "a calculated one from the Open Quantum Materials Database"}, "values": {"refractive_index_at_long_wavelengths": 3.57, "electronic_permittivity": 12.7, "refractive_index_at_589_nm": 4.86, "refractive_index_at_589_nm_by_polarisation": {"at 6° from a": 4.33, "along b": 4.68, "nearly perpendicular to the ab plane": 5.51}, "birefringence_at_long_wavelengths": 0.35, "birefringence_at_589_nm": 1.18, "abbe_number": null, "onset_of_direct_absorption_at_1_per_μm_eV": 1.59, "onset_above_band_gap_eV": 0.26, "onset_of_direct_absorption_at_10_per_μm_eV": 2.04, "direct_absorption_at_589_nm_per_μm": 14, "efficiency_of_an_ideal_solar_cell_0.5_μm_thick_by_direct_absorption_percent": 23.9}, "ground_state": {"method": "r²SCAN+rVV10", "program": "dft", "energy_above_hull_meV_per_atom": 0, "magnetic_order": "none"}, "notes_on_the_results": {"notes": ["Every transition is moved up by 0.40 eV, which makes the least direct gap 1.56 eV, as in HSE06. The band gap in HSE06 is 1.33 eV, and without phonons nothing is absorbed between the two.", "The transition across r²SCAN+rVV10's least direct gap, at a point near k = (0.89, 0, −0.22), is weak: its Kane energy 2|p|²/m is 0.88 eV, as a mean over polarisations. The first transition at that point whose mean Kane energy is 1 eV or more lies 0.85 eV higher.", "Some polarisation reaches 1 per μm at 1.57 eV, and at 1.86 eV all of them do, a spread of 0.30 eV. The first polarisation lies at 27° from c and the last at 25° from a, 85° apart.", "Up to 9 eV, the mean ε₂, smoothed by 0.1 eV, has a peak of 22 at 3.1 eV.", "Light of 589 nm lies above the direct gap, so the index there is the real part of a complex one, which we haven't tested and which can change fast with the wavelength. The mean index rises by 0.1414 from 656 to 486 nm, for an Abbe number of 27.3, which doesn't count, since the crystal absorbs at or near those wavelengths.", "Sunlight (AM1.5G) offers 35.3 mA/cm² above the band gap of 1.33 eV, of which a film 500 nm thick on a mirror, with no reflection at its front, absorbs 25.4 by direct transitions. With only the radiative loss of a perfect absorber with that gap, a film's efficiency would be 23.9%.", "Spin–orbit coupling, which is left out, narrows the least direct gap by 0.05 eV, and may move the onsets by as much."]}, "run_times": {"this_property": ["HSE06 single point with band energies (16 atoms, 40 k-points, bands at 11 k-points): 41 s on 32 vCPUs (AMD EPYC).", "r²SCAN+rVV10 single point with independent-particle optics (16 atoms, 48 k-points, 24-point k-mesh for the optics, 206 bands, k·p interpolation between the k-points): 2.2 min on 4 vCPUs (AMD EPYC).", "r²SCAN+rVV10 single point with independent-particle optics (16 atoms, 48 k-points, 1 k-point for the optics, 25 empty bands): 60 s on 4 vCPUs (AMD EPYC).", "Together these used 35 vCPU-minutes."]}}